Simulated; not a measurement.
{"material": "monolayer MoTe₂ on Zr(0001)", "family": "contacts to monolayer semiconductors", "design": {"channel": "MoTe2", "contact": "Zr", "face": null}, "system": "monolayer MoTe₂ on Zr(0001)", "channel": "MoTe₂", "contact": "Zr", "contact_structure": "hcp", "contact_face": "(0001)", "method": "One unstrained sheet on a slab of the contact, relaxed in r²SCAN+rVV10 by our DFT code, with 0.1 eV of Gaussian smearing, from a structure that the learned potential PET-MAD had chosen and relaxed. The free sheet's HSE06 band edges, with spin–orbit shifts from r²SCAN in VASP, are placed by the electrostatic potential at the sheet's innermost atoms. The values are the cells' weighted mean.", "check_against_measurements": {"summary": "Against published spectra of 18 monolayers on clean conductors (such as those of Bruix et al.), hole barriers were 0.20 eV off (root mean square, and 0.64 at worst), and the change from one channel to another 0.13 eV off, while three monolayer transistors' electron barriers (Xing et al. and Liu et al.) were 0.16 to 0.63 eV under the calculated ones. The change from one contact to another is much less sure: in those spectra it was 0.23 eV off, no better than predicting no change (0.20), and in devices, mostly of thicker flakes that were calculated as one sheet, it was 0.34 eV off against 0.42, a gain that rests on one laboratory's series, with only 5 of 14 large calculated changes measured at half their size or more. One more measured contact gave no result, as its relaxation didn't settle. A later comparison, with one spectrum each of MoSSe, WSSe, PtTe₂, phosphorene, arsenene and PbI₂ (such as that of Sakano et al.), was worse: their hole barriers were 0.38 eV off (0.73 for phosphorene), and a change of channel 0.41 eV, against 0.73 for predicting none. Beyond those, only the dichalcogenides of Mo and W, PtSe₂, InSe and GaSe were compared. The other properties, the metallic compounds and most of the other contacts weren't.", "properties": {"electron barrier": {"bar": "missed, with an error of 0.23 eV in a change of contact in spectra, against 0.20 for predicting no change, though it met the bar in devices and, over all the spectra, for a change of channel", "least_change_taken_as_resolved": "0.45 eV"}, "hole barrier": {"bar": "missed, with an error of 0.23 eV in a change of contact in spectra, against 0.20 for predicting no change, though it met the bar in devices and, over all the spectra, for a change of channel", "least_change_taken_as_resolved": "0.45 eV"}}, "failed": {"a barrier's change between two contacts, against spectra": "an error in a change of 0.23 eV, against a bar of 0.40 and 0.20 for predicting no change, though it beat that against devices"}}, "limits": "This is an ideal, clean and static contact to an undoped sheet, unlike a metal that is evaporated straight onto one. The free sheet's edges are moved rigidly, which leaves out the contact's screening of the gap and the mixing of their states. Barriers read from transistors can be far lower. Only pure Fe, Co and Ni have spin, and no charge density wave is looked for, though a contact's free top layer can relax into one. The sheet can shift one thin slab's work function by up to about 0.3 eV.", "caution": "Some of these results are doubtful; see the notes after them.", "definitions": "The electron barrier is the sheet's conduction edge less the Fermi level, and the hole barrier the Fermi level less its valence edge. The spacing is between the two facing planes of atoms. The work of separation parts the two without letting either relax.", "free_sheet": {"structure": "2H", "lattice_A": [3.539, 3.539], "ionisation_energy_eV": 5.079, "electron_affinity_eV": 3.703}, "values": {"electron_barrier_eV": 0.584, "hole_barrier_eV": 0.792, "work_function_of_slab_underside_eV": 4.322, "vacuum_level_change_on_adding_sheet_eV": -0.081, "rigid_work_of_separation_J_per_m2": 1.557, "spacing_between_outer_planes_A": 2.668}, "cells": [{"contact_thickness": "4 planes", "contact_strains": [0.0043, 0.0043], "area_A2": 173.52, "weight": 0.5, "values": {"electron_barrier_eV": 0.583, "hole_barrier_eV": 0.793, "work_function_of_slab_underside_eV": 4.318, "vacuum_level_change_on_adding_sheet_eV": -0.078, "rigid_work_of_separation_J_per_m2": 1.557, "spacing_between_outer_planes_A": 2.669}, "largest_force_eV_per_A": 0.018, "structure_from_learned_potential": {"cell_A": [[14.155, 0.0, 0.0], [-7.078, 12.259, 0.0], [0.0, 0.0, 27.879]], "symbols": ["Mo", "Te", "Te", "Mo", "Te", "Te", "Mo", "Te", "Te", "Mo", "Te", "Te", "Mo", "Te", "Te", "Mo", "Te", "Te", "Mo", "Te", "Te", "Mo", "Te", "Te", "Mo", "Te", "Te", "Mo", "Te", "Te", "Mo", "Te", "Te", "Mo", "Te", "Te", "Mo", "Te", "Te", "Mo", "Te", "Te", "Mo", "Te", "Te", "Mo", "Te", "Te", "Zr", "Zr", "Zr", "Zr", "Zr", "Zr", "Zr", "Zr", "Zr", "Zr", "Zr", "Zr", "Zr", "Zr", "Zr", "Zr", "Zr", "Zr", "Zr", "Zr", "Zr", "Zr", "Zr", "Zr", "Zr", "Zr", "Zr", "Zr", "Zr", "Zr", "Zr", "Zr", "Zr", "Zr", "Zr", "Zr", "Zr", "Zr", "Zr", "Zr", "Zr", "Zr", "Zr", "Zr", "Zr", "Zr", "Zr", "Zr", "Zr", "Zr", "Zr", "Zr", "Zr", "Zr", "Zr", "Zr", "Zr", "Zr", "Zr", "Zr", "Zr", "Zr", "Zr", "Zr", "Zr", "Zr", "Zr", "Zr", "Zr", "Zr", "Zr", "Zr", "Zr", "Zr", "Zr", "Zr"], "positions_A": [[11.943, 0.269, 19.026], [12.073, 2.222, 20.878], [12.004, 2.28, 17.106], [10.382, 3.226, 19.07], [10.232, 5.334, 20.745], [10.235, 5.308, 17.331], [8.298, 6.344, 19.003], [8.504, 8.284, 20.87], [8.557, 8.256, 17.039], [6.771, 9.15, 19.0], [6.686, 11.333, 20.736], [6.707, 11.35, 17.337], [15.514, 0.272, 19.068], [15.533, 2.229, 20.879], [15.515, 2.144, 17.101], [13.799, 3.221, 19.01], [13.802, 5.218, 20.874], [13.881, 5.25, 17.102], [12.168, 6.309, 19.026], [12.064, 8.295, 20.856], [12.061, 8.258, 17.071], [10.28, 9.112, 19.017], [10.319, 11.349, 20.688], [10.284, 11.358, 17.421], [19.282, 0.259, 18.992], [19.06, 2.193, 20.857], [19.036, 2.218, 17.074], [17.287, 3.098, 19.027], [17.412, 5.26, 20.745], [17.393, 5.274, 17.328], [15.513, 6.18, 19.066], [15.582, 8.401, 20.686], [15.594, 8.37, 17.424], [13.625, 9.457, 18.99], [13.801, 11.393, 20.848], [13.797, 11.397, 17.004], [22.642, -0.048, 18.99], [22.58, 2.169, 20.688], [22.605, 2.201, 17.425], [20.662, 3.326, 19.022], [20.836, 5.282, 20.87], [20.783, 5.246, 17.051], [19.251, 6.432, 19.004], [19.148, 8.363, 20.874], [19.142, 8.423, 17.042], [17.542, 9.487, 19.02], [17.356, 11.439, 20.856], [17.39, 11.456, 17.073], [-4.104, 10.985, 14.544], [-3.712, 7.824, 14.551], [-1.082, 9.666, 14.583], [1.503, 11.649, 14.585], [-0.801, 6.478, 14.519], [1.856, 8.36, 14.54], [4.408, 10.288, 14.546], [-0.365, 3.228, 14.726], [2.221, 5.155, 14.579], [4.84, 6.981, 14.552], [7.35, 9.102, 14.559], [0.017, 0.02, 14.58], [2.669, 1.981, 14.517], [5.287, 3.838, 14.552], [7.935, 5.873, 14.558], [5.569, 0.635, 14.582], [8.228, 2.577, 14.545], [10.82, 4.503, 14.572], [11.194, 1.227, 14.522], [-2.235, 11.183, 12.052], [-1.862, 7.957, 12.052], [0.745, 9.893, 12.052], [3.352, 11.829, 12.052], [1.118, 6.667, 12.052], [3.725, 8.603, 12.052], [6.333, 10.538, 12.052], [1.49, 3.441, 12.052], [4.098, 5.377, 12.052], [6.705, 7.312, 12.052], [-4.843, 9.248, 12.052], [1.862, 0.215, 12.052], [4.47, 2.151, 12.052], [7.078, 4.086, 12.052], [9.685, 6.022, 12.052], [7.45, 0.86, 12.052], [10.058, 2.796, 12.052], [-1.49, 4.731, 12.052], [13.038, 1.506, 12.052], [-4.098, 10.968, 9.429], [-3.725, 7.742, 9.429], [-1.118, 9.678, 9.429], [1.49, 11.614, 9.429], [-0.745, 6.452, 9.429], [1.862, 8.388, 9.429], [4.47, 10.323, 9.429], [-0.372, 3.226, 9.429], [2.235, 5.162, 9.429], [4.843, 7.097, 9.429], [7.45, 9.033, 9.429], [0.0, 0.0, 9.429], [2.608, 1.936, 9.429], [5.215, 3.871, 9.429], [7.823, 5.807, 9.429], [5.588, 0.645, 9.429], [8.195, 2.581, 9.429], [10.803, 4.516, 9.429], [11.175, 1.29, 9.429], [-2.235, 11.183, 7.0], [-1.862, 7.957, 7.0], [0.745, 9.893, 7.0], [3.352, 11.829, 7.0], [1.118, 6.667, 7.0], [3.725, 8.603, 7.0], [6.333, 10.538, 7.0], [1.49, 3.441, 7.0], [4.098, 5.377, 7.0], [6.705, 7.312, 7.0], [-4.843, 9.248, 7.0], [1.862, 0.215, 7.0], [4.47, 2.151, 7.0], [7.078, 4.086, 7.0], [9.685, 6.022, 7.0], [7.45, 0.86, 7.0], [10.058, 2.796, 7.0], [-1.49, 4.731, 7.0], [13.038, 1.506, 7.0]]}, "structure_after_dft": {"cell_A": [[14.155, 0.0, 0.0], [-7.078, 12.259, 0.0], [0.0, 0.0, 27.879]], "symbols": ["Mo", "Te", "Te", "Mo", "Te", "Te", "Mo", "Te", "Te", "Mo", "Te", "Te", "Mo", "Te", "Te", "Mo", "Te", "Te", "Mo", "Te", "Te", "Mo", "Te", "Te", "Mo", "Te", "Te", "Mo", "Te", "Te", "Mo", "Te", "Te", "Mo", "Te", "Te", "Mo", "Te", "Te", "Mo", "Te", "Te", "Mo", "Te", "Te", "Mo", "Te", "Te", "Zr", "Zr", "Zr", "Zr", "Zr", "Zr", "Zr", "Zr", "Zr", "Zr", "Zr", "Zr", "Zr", "Zr", "Zr", "Zr", "Zr", "Zr", "Zr", "Zr", "Zr", "Zr", "Zr", "Zr", "Zr", "Zr", "Zr", "Zr", "Zr", "Zr", "Zr", "Zr", "Zr", "Zr", "Zr", "Zr", "Zr", "Zr", "Zr", "Zr", "Zr", "Zr", "Zr", "Zr", "Zr", "Zr", "Zr", "Zr", "Zr", "Zr", "Zr", "Zr", "Zr", "Zr", "Zr", "Zr", "Zr", "Zr", "Zr", "Zr", "Zr", "Zr", "Zr", "Zr", "Zr", "Zr", "Zr", "Zr", "Zr", "Zr", "Zr", "Zr", "Zr", "Zr", "Zr", "Zr"], "positions_A": [[12.078, 0.133, 19.08], [12.057, 2.225, 20.808], [11.967, 2.193, 17.22], [10.224, 3.282, 19.093], [10.254, 5.289, 20.898], [10.272, 5.273, 17.2], [8.527, 6.241, 19.039], [8.496, 8.313, 20.823], [8.559, 8.32, 17.229], [6.758, 9.409, 19.034], [6.721, 11.379, 20.897], [6.727, 11.409, 17.2], [15.554, 0.1, 19.095], [15.55, 2.216, 20.808], [15.621, 2.154, 17.22], [13.807, 3.228, 18.963], [13.814, 5.245, 20.805], [13.832, 5.336, 17.216], [11.991, 6.271, 19.078], [12.065, 8.324, 20.85], [12.023, 8.31, 17.182], [10.294, 9.375, 19.096], [10.288, 11.406, 20.877], [10.248, 11.384, 17.278], [19.092, 0.159, 19.033], [19.092, 2.188, 20.851], [19.101, 2.235, 17.188], [17.351, 3.278, 19.08], [17.37, 5.276, 20.896], [17.346, 5.265, 17.195], [15.646, 6.305, 19.091], [15.564, 8.349, 20.876], [15.601, 8.33, 17.282], [13.822, 9.341, 19.036], [13.806, 11.401, 20.804], [13.806, 11.399, 17.125], [22.66, 0.185, 19.034], [22.649, 2.188, 20.877], [22.647, 2.233, 17.28], [20.886, 3.2, 19.097], [20.863, 5.288, 20.825], [20.842, 5.229, 17.23], [19.057, 6.297, 19.035], [19.138, 8.348, 20.823], [19.099, 8.397, 17.224], [17.319, 9.373, 19.095], [17.341, 11.431, 20.85], [17.375, 11.402, 17.18], [-4.083, 11.005, 14.437], [-3.729, 7.778, 14.555], [-1.125, 9.656, 14.602], [1.517, 11.618, 14.604], [-0.762, 6.413, 14.518], [1.825, 8.38, 14.436], [4.442, 10.301, 14.553], [-0.37, 3.222, 14.876], [2.201, 5.167, 14.474], [4.83, 7.108, 14.586], [7.469, 9.039, 14.594], [0.021, 0.022, 14.467], [2.577, 1.97, 14.512], [5.246, 3.858, 14.554], [7.818, 5.79, 14.583], [5.573, 0.667, 14.608], [8.222, 2.554, 14.438], [10.817, 4.485, 14.469], [11.221, 1.295, 14.518], [-2.235, 11.183, 12.046], [-1.862, 7.957, 12.046], [0.745, 9.893, 12.046], [3.352, 11.829, 12.046], [1.118, 6.667, 12.046], [3.725, 8.603, 12.046], [6.333, 10.538, 12.046], [1.49, 3.441, 12.046], [4.098, 5.377, 12.046], [6.705, 7.312, 12.046], [-4.843, 9.248, 12.046], [1.862, 0.215, 12.046], [4.47, 2.151, 12.046], [7.078, 4.086, 12.046], [9.685, 6.022, 12.046], [7.45, 0.86, 12.046], [10.058, 2.796, 12.046], [-1.49, 4.731, 12.046], [13.038, 1.506, 12.046], [-4.098, 10.968, 9.394], [-3.725, 7.742, 9.394], [-1.118, 9.678, 9.394], [1.49, 11.614, 9.394], [-0.745, 6.452, 9.394], [1.862, 8.388, 9.394], [4.47, 10.323, 9.394], [-0.372, 3.226, 9.394], [2.235, 5.162, 9.394], [4.843, 7.097, 9.394], [7.45, 9.033, 9.394], [0.0, 0.0, 9.394], [2.608, 1.936, 9.394], [5.215, 3.871, 9.394], [7.823, 5.807, 9.394], [5.588, 0.645, 9.394], [8.195, 2.581, 9.394], [10.803, 4.516, 9.394], [11.175, 1.29, 9.394], [-2.235, 11.183, 6.985], [-1.862, 7.957, 6.985], [0.745, 9.893, 6.985], [3.352, 11.829, 6.985], [1.118, 6.667, 6.985], [3.725, 8.603, 6.985], [6.333, 10.538, 6.985], [1.49, 3.441, 6.985], [4.098, 5.377, 6.985], [6.705, 7.312, 6.985], [-4.843, 9.248, 6.985], [1.862, 0.215, 6.985], [4.47, 2.151, 6.985], [7.078, 4.086, 6.985], [9.685, 6.022, 6.985], [7.45, 0.86, 6.985], [10.058, 2.796, 6.985], [-1.49, 4.731, 6.985], [13.038, 1.506, 6.985]]}}, {"contact_thickness": "5 planes", "contact_strains": [0.0043, 0.0043], "area_A2": 173.52, "weight": 0.5, "values": {"electron_barrier_eV": 0.585, "hole_barrier_eV": 0.791, "work_function_of_slab_underside_eV": 4.326, "vacuum_level_change_on_adding_sheet_eV": -0.084, "rigid_work_of_separation_J_per_m2": 1.556, "spacing_between_outer_planes_A": 2.666}, "largest_force_eV_per_A": 0.033, "structure_from_learned_potential": {"cell_A": [[14.155, 0.0, 0.0], [-7.078, 12.259, 0.0], [0.0, 0.0, 30.465]], "symbols": ["Mo", "Te", "Te", "Mo", "Te", "Te", "Mo", "Te", "Te", "Mo", "Te", "Te", "Mo", "Te", "Te", "Mo", "Te", "Te", "Mo", "Te", "Te", "Mo", "Te", "Te", "Mo", "Te", "Te", "Mo", "Te", "Te", "Mo", "Te", "Te", "Mo", "Te", "Te", "Mo", "Te", "Te", "Mo", "Te", "Te", "Mo", "Te", "Te", "Mo", "Te", "Te", "Zr", "Zr", "Zr", "Zr", "Zr", "Zr", "Zr", "Zr", "Zr", "Zr", "Zr", "Zr", "Zr", "Zr", "Zr", "Zr", "Zr", "Zr", "Zr", "Zr", "Zr", "Zr", "Zr", "Zr", "Zr", "Zr", "Zr", "Zr", "Zr", "Zr", "Zr", "Zr", "Zr", "Zr", "Zr", "Zr", "Zr", "Zr", "Zr", "Zr", "Zr", "Zr", "Zr", "Zr", "Zr", "Zr", "Zr", "Zr", "Zr", "Zr", "Zr", "Zr", "Zr", "Zr", "Zr", "Zr", "Zr", "Zr", "Zr", "Zr", "Zr", "Zr", "Zr", "Zr", "Zr", "Zr", "Zr", "Zr", "Zr", "Zr", "Zr", "Zr", "Zr", "Zr", "Zr", "Zr", "Zr", "Zr", "Zr", "Zr", "Zr", "Zr", "Zr", "Zr", "Zr", "Zr", "Zr", "Zr", "Zr", "Zr", "Zr", "Zr", "Zr", "Zr", "Zr"], "positions_A": [[1.537, 5.282, 21.591], [1.451, 7.462, 23.328], [1.472, 7.478, 19.921], [-0.366, 8.656, 21.614], [-0.238, 10.611, 23.463], [-0.306, 10.668, 19.692], [-1.928, 11.616, 21.656], [-2.08, 13.721, 23.333], [-2.075, 13.695, 19.912], [-4.012, 14.728, 21.589], [-3.809, 16.669, 23.457], [-3.754, 16.646, 19.632], [5.046, 5.242, 21.608], [5.085, 7.48, 23.276], [5.051, 7.487, 20.01], [3.199, 8.656, 21.656], [3.222, 10.614, 23.465], [3.206, 10.529, 19.687], [1.49, 11.609, 21.596], [1.49, 13.604, 23.462], [1.57, 13.638, 19.691], [-0.145, 14.695, 21.615], [-0.247, 16.681, 23.444], [-0.251, 16.647, 19.663], [8.394, 5.585, 21.58], [8.57, 7.522, 23.438], [8.566, 7.524, 19.592], [6.974, 8.645, 21.579], [6.753, 10.579, 23.444], [6.725, 10.601, 19.658], [4.979, 11.481, 21.614], [5.101, 13.644, 23.332], [5.08, 13.659, 19.919], [3.201, 14.57, 21.655], [3.27, 16.788, 23.278], [3.282, 16.756, 20.01], [12.304, 5.614, 21.61], [12.124, 7.57, 23.444], [12.159, 7.581, 19.663], [10.332, 8.339, 21.577], [10.27, 10.558, 23.272], [10.294, 10.588, 20.011], [8.35, 11.714, 21.606], [8.527, 13.666, 23.457], [8.472, 13.635, 19.634], [6.941, 14.816, 21.593], [6.836, 16.747, 23.462], [6.83, 16.809, 19.636], [-4.066, 10.963, 17.13], [-3.718, 7.774, 17.171], [-1.104, 9.612, 17.109], [1.492, 11.616, 17.312], [-0.808, 6.416, 17.136], [1.878, 8.407, 17.167], [4.531, 10.37, 17.107], [-0.375, 3.107, 17.142], [2.137, 5.23, 17.141], [4.836, 7.112, 17.13], [7.429, 9.022, 17.166], [0.072, -0.036, 17.139], [2.721, 1.999, 17.147], [5.224, 3.952, 17.139], [7.853, 5.792, 17.171], [5.603, 0.63, 17.158], [8.137, 2.606, 17.105], [10.796, 4.489, 17.128], [11.159, 1.283, 17.165], [-2.235, 11.183, 14.635], [-1.862, 7.957, 14.635], [0.745, 9.893, 14.635], [3.352, 11.829, 14.635], [1.118, 6.667, 14.635], [3.725, 8.603, 14.635], [6.333, 10.538, 14.635], [1.49, 3.441, 14.635], [4.098, 5.377, 14.635], [6.705, 7.312, 14.635], [-4.843, 9.248, 14.635], [1.862, 0.215, 14.635], [4.47, 2.151, 14.635], [7.078, 4.086, 14.635], [9.685, 6.022, 14.635], [7.45, 0.86, 14.635], [10.058, 2.796, 14.635], [-1.49, 4.731, 14.635], [13.038, 1.506, 14.635], [-4.098, 10.968, 12.057], [-3.725, 7.742, 12.057], [-1.118, 9.678, 12.057], [1.49, 11.614, 12.057], [-0.745, 6.452, 12.057], [1.862, 8.388, 12.057], [4.47, 10.323, 12.057], [-0.372, 3.226, 12.057], [2.235, 5.162, 12.057], [4.843, 7.097, 12.057], [7.45, 9.033, 12.057], [0.0, 0.0, 12.057], [2.608, 1.936, 12.057], [5.215, 3.871, 12.057], [7.823, 5.807, 12.057], [5.588, 0.645, 12.057], [8.195, 2.581, 12.057], [10.803, 4.516, 12.057], [11.175, 1.29, 12.057], [-2.235, 11.183, 9.427], [-1.862, 7.957, 9.427], [0.745, 9.893, 9.427], [3.352, 11.829, 9.427], [1.118, 6.667, 9.427], [3.725, 8.603, 9.427], [6.333, 10.538, 9.427], [1.49, 3.441, 9.427], [4.098, 5.377, 9.427], [6.705, 7.312, 9.427], [-4.843, 9.248, 9.427], [1.862, 0.215, 9.427], [4.47, 2.151, 9.427], [7.078, 4.086, 9.427], [9.685, 6.022, 9.427], [7.45, 0.86, 9.427], [10.058, 2.796, 9.427], [-1.49, 4.731, 9.427], [13.038, 1.506, 9.427], [-4.098, 10.968, 7.0], [-3.725, 7.742, 7.0], [-1.118, 9.678, 7.0], [1.49, 11.614, 7.0], [-0.745, 6.452, 7.0], [1.862, 8.388, 7.0], [4.47, 10.323, 7.0], [-0.372, 3.226, 7.0], [2.235, 5.162, 7.0], [4.843, 7.097, 7.0], [7.45, 9.033, 7.0], [0.0, 0.0, 7.0], [2.608, 1.936, 7.0], [5.215, 3.871, 7.0], [7.823, 5.807, 7.0], [5.588, 0.645, 7.0], [8.195, 2.581, 7.0], [10.803, 4.516, 7.0], [11.175, 1.29, 7.0]]}, "structure_after_dft": {"cell_A": [[14.155, 0.0, 0.0], [-7.078, 12.259, 0.0], [0.0, 0.0, 30.465]], "symbols": ["Mo", "Te", "Te", "Mo", "Te", "Te", "Mo", "Te", "Te", "Mo", "Te", "Te", "Mo", "Te", "Te", "Mo", "Te", "Te", "Mo", "Te", "Te", "Mo", "Te", "Te", "Mo", "Te", "Te", "Mo", "Te", "Te", "Mo", "Te", "Te", "Mo", "Te", "Te", "Mo", "Te", "Te", "Mo", "Te", "Te", "Mo", "Te", "Te", "Mo", "Te", "Te", "Zr", "Zr", "Zr", "Zr", "Zr", "Zr", "Zr", "Zr", "Zr", "Zr", "Zr", "Zr", "Zr", "Zr", "Zr", "Zr", "Zr", "Zr", "Zr", "Zr", "Zr", "Zr", "Zr", "Zr", "Zr", "Zr", "Zr", "Zr", "Zr", "Zr", "Zr", "Zr", "Zr", "Zr", "Zr", "Zr", "Zr", "Zr", "Zr", "Zr", "Zr", "Zr", "Zr", "Zr", "Zr", "Zr", "Zr", "Zr", "Zr", "Zr", "Zr", "Zr", "Zr", "Zr", "Zr", "Zr", "Zr", "Zr", "Zr", "Zr", "Zr", "Zr", "Zr", "Zr", "Zr", "Zr", "Zr", "Zr", "Zr", "Zr", "Zr", "Zr", "Zr", "Zr", "Zr", "Zr", "Zr", "Zr", "Zr", "Zr", "Zr", "Zr", "Zr", "Zr", "Zr", "Zr", "Zr", "Zr", "Zr", "Zr", "Zr", "Zr", "Zr", "Zr", "Zr"], "positions_A": [[1.525, 5.53, 21.611], [1.485, 7.508, 23.466], [1.49, 7.528, 19.774], [-0.238, 8.523, 21.65], [-0.255, 10.612, 23.382], [-0.336, 10.587, 19.786], [-2.079, 11.672, 21.663], [-2.059, 13.679, 23.466], [-2.044, 13.667, 19.773], [-3.791, 14.636, 21.612], [-3.814, 16.702, 23.402], [-3.752, 16.709, 19.799], [5.063, 5.493, 21.67], [5.053, 7.537, 23.44], [5.018, 7.512, 19.86], [3.234, 8.493, 21.664], [3.241, 10.604, 23.382], [3.303, 10.546, 19.787], [1.495, 11.618, 21.543], [1.5, 13.636, 23.382], [1.519, 13.718, 19.786], [-0.318, 14.663, 21.65], [-0.244, 16.711, 23.427], [-0.288, 16.699, 19.754], [8.58, 5.48, 21.608], [8.572, 7.53, 23.386], [8.573, 7.53, 19.688], [6.796, 8.552, 21.606], [6.777, 10.576, 23.428], [6.789, 10.62, 19.753], [5.042, 11.661, 21.65], [5.058, 13.663, 23.464], [5.039, 13.656, 19.775], [3.329, 14.688, 21.663], [3.253, 16.739, 23.441], [3.291, 16.723, 19.859], [12.094, 5.512, 21.67], [12.108, 7.564, 23.428], [12.14, 7.533, 19.751], [10.345, 8.559, 21.607], [10.337, 10.577, 23.44], [10.332, 10.618, 19.861], [8.561, 11.591, 21.67], [8.552, 13.673, 23.402], [8.529, 13.617, 19.798], [6.754, 14.687, 21.61], [6.825, 16.736, 23.401], [6.788, 16.785, 19.797], [-4.067, 10.942, 17.021], [-3.697, 7.745, 17.173], [-1.081, 9.682, 17.092], [1.49, 11.613, 17.418], [-0.769, 6.435, 17.131], [1.884, 8.414, 17.049], [4.446, 10.353, 17.091], [-0.389, 3.236, 17.162], [2.252, 5.17, 17.163], [4.851, 7.136, 17.02], [7.434, 9.056, 17.175], [0.026, -0.012, 17.131], [2.607, 1.916, 17.161], [5.213, 3.9, 17.132], [7.811, 5.781, 17.174], [5.601, 0.613, 17.05], [8.181, 2.546, 17.091], [10.766, 4.503, 17.019], [11.141, 1.295, 17.051], [-2.235, 11.183, 14.616], [-1.862, 7.957, 14.616], [0.745, 9.893, 14.616], [3.352, 11.829, 14.616], [1.118, 6.667, 14.616], [3.725, 8.603, 14.616], [6.333, 10.538, 14.616], [1.49, 3.441, 14.616], [4.098, 5.377, 14.616], [6.705, 7.312, 14.616], [-4.843, 9.248, 14.616], [1.862, 0.215, 14.616], [4.47, 2.151, 14.616], [7.078, 4.086, 14.616], [9.685, 6.022, 14.616], [7.45, 0.86, 14.616], [10.058, 2.796, 14.616], [-1.49, 4.731, 14.616], [13.038, 1.506, 14.616], [-4.098, 10.968, 12.052], [-3.725, 7.742, 12.052], [-1.118, 9.678, 12.052], [1.49, 11.614, 12.052], [-0.745, 6.452, 12.052], [1.862, 8.388, 12.052], [4.47, 10.323, 12.052], [-0.372, 3.226, 12.052], [2.235, 5.162, 12.052], [4.843, 7.097, 12.052], [7.45, 9.033, 12.052], [0.0, 0.0, 12.052], [2.608, 1.936, 12.052], [5.215, 3.871, 12.052], [7.823, 5.807, 12.052], [5.588, 0.645, 12.052], [8.195, 2.581, 12.052], [10.803, 4.516, 12.052], [11.175, 1.29, 12.052], [-2.235, 11.183, 9.42], [-1.862, 7.957, 9.42], [0.745, 9.893, 9.42], [3.352, 11.829, 9.42], [1.118, 6.667, 9.42], [3.725, 8.603, 9.42], [6.333, 10.538, 9.42], [1.49, 3.441, 9.42], [4.098, 5.377, 9.42], [6.705, 7.312, 9.42], [-4.843, 9.248, 9.42], [1.862, 0.215, 9.42], [4.47, 2.151, 9.42], [7.078, 4.086, 9.42], [9.685, 6.022, 9.42], [7.45, 0.86, 9.42], [10.058, 2.796, 9.42], [-1.49, 4.731, 9.42], [13.038, 1.506, 9.42], [-4.098, 10.968, 7.016], [-3.725, 7.742, 7.016], [-1.118, 9.678, 7.016], [1.49, 11.614, 7.016], [-0.745, 6.452, 7.016], [1.862, 8.388, 7.016], [4.47, 10.323, 7.016], [-0.372, 3.226, 7.016], [2.235, 5.162, 7.016], [4.843, 7.097, 7.016], [7.45, 9.033, 7.016], [0.0, 0.0, 7.016], [2.608, 1.936, 7.016], [5.215, 3.871, 7.016], [7.823, 5.807, 7.016], [5.588, 0.645, 7.016], [8.195, 2.581, 7.016], [10.803, 4.516, 7.016], [11.175, 1.29, 7.016]]}}], "notes_on_the_results": {"notes": ["the sheet is chemically bound, by over 1 J/m², so mixed states may lie in its gap, and the barriers only say where the free sheet's edges would lie"]}, "run_times": ["starting structure from the learned potential PET-MAD, 2 runs (124 to 143 atoms): 95 to 103 s each on 16 vCPUs (AMD EPYC).", "r²SCAN+rVV10 relaxation in our DFT code, 2 runs (124 to 143 atoms): 1,129 to 2,740 s each on 60 vCPUs (AMD EPYC, Intel Xeon).", "r²SCAN+rVV10 single point in our DFT code, 2 runs (124 to 143 atoms): 254 to 878 s each on 60 vCPUs (AMD EPYC, Intel Xeon).", "r²SCAN+rVV10 single points on the whole and its two parts in our DFT code, 2 runs (124 to 143 atoms): 341 to 694 s each on 60 vCPUs (AMD EPYC)."]}